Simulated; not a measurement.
{"formula": "HfZrRh2Sb2", "space_group": "Pm", "property": "orbital make-up of the electronic states", "method": {"name": "r²SCAN, with Löwdin's projections of the states", "program": "our DFT code", "known_error": "In our tests on 61 crystals, our DFT code and VASP agreed within 0.05 eV on a centre and 1 point on a share nine times in ten, but another choice of orbitals often changes a share by 10 to 60% of itself, and typically moves a centre by 0.1 eV, or by 0.3 for an early metal's d and 0.7 for a metal's p."}, "notes": ["Our DFT code projects the states on free atoms' orbitals, made orthogonal by Löwdin's method, and our own script averages over energy, so counts and shares are approximate.", "A shell's centre is the mean energy of the middle 80% of its filled states, over all its element's atoms, and its marks are the means around their 10% and 90% points. Its count includes its share of the bonds, so a formally empty shell has one too.", "Energies are from the valence-band top, and states are counted down to −12 eV, or −17 for Hf 5d, Zr 4d, Sb 5s and Sb 5p. A shell may have gaps between its marks, so its centre is a mean and needn't be a level. Weight in a distant band can pull a mark far out, and the centre too.", "The shares of the highest filled and the lowest empty state are means over any states that are degenerate with them. Those within 0.3 eV can differ, since a flatter band nearby can outweigh that state.", "The rest of the states lies in shells that aren't named, such as most elements' outer s, or in no orbital, as between the atoms. Most metals' empty p shells aren't projected on, so their neighbours' counts and shares take in part of that weight.", "These states are calculated without spin–orbit coupling, which would split Hf 5d and Sb 5p.", "The remaining notes are on the crystal's structure and ground state.", "The gap in r²SCAN is typically 20 to 30% too narrow, by our tests."], "values": {"filled_shells": {"Hf 5d": {"electrons_per_atom": 2.9, "centre_eV": -2.37, "lower_mark_eV": -6.3, "upper_mark_eV": -0.5}, "Zr 4d": {"electrons_per_atom": 3.0, "centre_eV": -2.22, "lower_mark_eV": -5.7, "upper_mark_eV": -0.5}, "Rh 4d": {"electrons_per_atom": 8.4, "centre_eV": -2.84, "lower_mark_eV": -4.5, "upper_mark_eV": -1.3}, "Sb 5s": {"electrons_per_atom": 1.5, "centre_eV": -10.07, "lower_mark_eV": -10.6, "upper_mark_eV": -6.6}, "Sb 5p": {"electrons_per_atom": 3.6, "centre_eV": -3.4, "lower_mark_eV": -5.3, "upper_mark_eV": -0.9}}, "shares_within_0.3_eV_of_the_valence_band_top_percent": {"Hf 5d": 38, "Zr 4d": 37, "Sb 5p": 14, "Rh 4d": 5, "the rest": 5}, "shares_within_0.3_eV_of_the_conduction_band_bottom_percent": {"Rh 4d": 34, "Zr 4d": 29, "Hf 5d": 18, "Sb 5p": 14, "Sb 5s": 1, "the rest": 4}, "shares_of_the_highest_filled_state_percent": {"Zr 4d": 43, "Hf 5d": 43, "Sb 5p": 8, "the rest": 6}, "shares_of_the_lowest_empty_state_percent": {"Rh 4d": 39, "Zr 4d": 27, "Hf 5d": 19, "Sb 5p": 13, "the rest": 2}}, "structure": {"cell": {"a": 8.883, "b": 4.441, "c": 13.325, "beta": 109.47}, "sites": [["Hf", "1a", 0, 0, 0], ["Hf", "1a", 0.2497, 0, 0.4995], ["Hf", "1a", 0.4997, 0, 0], ["Hf", "1b", 0.3745, 0.5, 0.2495], ["Zr", "1a", 0.7498, 0, 0.4998], ["Zr", "1b", 0.1249, 0.5, 0.75], ["Zr", "1b", 0.6248, 0.5, 0.75], ["Zr", "1b", 0.8749, 0.5, 0.2498], ["Rh", "1a", 0.188, 0, 0.876], ["Rh", "1a", 0.4357, 0, 0.374], ["Rh", "1a", 0.6878, 0, 0.8761], ["Rh", "1a", 0.9386, 0, 0.375], ["Rh", "1b", 0.0632, 0.5, 0.1244], ["Rh", "1b", 0.312, 0.5, 0.6239], ["Rh", "1b", 0.5609, 0.5, 0.1244], ["Rh", "1b", 0.8122, 0.5, 0.6249], ["Sb", "1a", 0.1254, 0, 0.2494], ["Sb", "1a", 0.3748, 0, 0.7499], ["Sb", "1a", 0.6237, 0, 0.2494], ["Sb", "1a", 0.8752, 0, 0.7506], ["Sb", "1b", 0.0006, 0.5, 0.4998], ["Sb", "1b", 0.25, 0.5, 0.0003], ["Sb", "1b", 0.4986, 0.5, 0.499], ["Sb", "1b", 0.7499, 0.5, 0.0002]], "relaxed_in": "r²SCAN", "starting_structure": "a calculated one from the Open Quantum Materials Database"}, "ground_state": {"method": "r²SCAN", "program": "our DFT code", "energy_above_hull_meV_per_atom": 0, "magnetic_order": "none"}, "run_times": {"this_property": ["Our DFT code, r²SCAN single point with density of states (24 atoms, 54 k-points, 455-point k-mesh for the density of states): 3.3 min on 16 vCPUs (AMD EPYC)."]}}